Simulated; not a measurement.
{"formula": "FePd6In", "space_group": "P4/mmm", "property": "magnetic moments under pressure", "method": {"name": "r²SCAN, from cells of slightly less and more volume with the shape and atoms relaxed, at 0 K", "program": "dft", "known_error": "In our tests of r²SCAN on three strongly magnetic metals, the net moment's fall with pressure was within 12% of the measured one in two of them, but three times too small in YFe₂, and in 29 crystals whose d ln m/d ln V was 1 or more, another meta-GGA found no magnetic order in half, and typically differed by a factor of two in the rest."}, "notes": ["The remaining notes are on the crystal's structure and ground state.", "r²SCAN puts the magnetic metals Cr, Fe and Co too low in energy beside many of their compounds, so one that has been made can seem unstable, most of all where that element is among its competing phases.", "r²SCAN can give a metal moments that are too large, or that the real one lacks, and can choose the wrong order."], "values": {"log_moment_slope_with_log_volume": 0.24, "hydrostatic_bulk_modulus_GPa": 171}, "structure": {"cell": {"a": 3.943, "c": 7.812}, "sites": [["Fe", "1a", 0, 0, 0], ["Pd", "1c", 0.5, 0.5, 0], ["Pd", "1d", 0.5, 0.5, 0.5], ["Pd", "4i", 0, 0.5, 0.238], ["In", "1b", 0, 0, 0.5]], "relaxed_in": "r²SCAN", "starting_structure": "a calculated one from the Alexandria database"}, "ground_state": {"method": "r²SCAN", "program": "dft", "energy_above_hull_meV_per_atom": 17, "magnetic_order": "ferromagnetic"}, "notes_on_the_results": {"notes": ["With 2% less and more volume (steps of 0.02 in ln V), and the shape and atoms relaxed, in the same magnetic order, the pressure changes by +3.60 and −3.24 GPa, which is a bulk modulus of 171 GPa. Each 1% of volume changes a by 0.33% and c by 0.34%.", "The integral of the spin density's size, which is 0.65 μB per atom, changes by −0.51% when squeezed and by +0.46% when stretched, so d ln m/d ln V is 0.24. The net moment changes by −0.025 and +0.022 μB per formula unit."]}, "run_times": {"this_property": ["r²SCAN relaxation in a fixed cell, 7 runs (8 atoms, 810 k-points, spin-polarised): from 13 s (1 step) to 21 s (3 steps) on 16 vCPUs (AMD EPYC), summing to 1.8 min."]}}